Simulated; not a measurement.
{"formula": "ZnCl2", "space_group": "I-42d", "property": "piezoelectric response", "method": {"name": "r²SCAN+rVV10, from the Berry phases and stresses of strained cells, the Born charges and the vibrations at Γ, at 0 K, with the response to a field in r²SCAN", "program": "dft", "known_error": "In our tests of r²SCAN on three crystals like wurtzite, d₃₃ was 2 to 20% from the measured one, and a soft crystal's coefficients, or those whose electrons' and atoms' parts largely cancel, can be much further off."}, "notes": ["The coefficients are the independent ones of one domain, in Voigt's notation, with x along a and y in the plane of a and b. e is for a held strain, and d for a free crystal. Both change sign in the inverted crystal.", "The remaining notes are on the crystal's structure and ground state.", "The gap of a halide in r²SCAN+rVV10 is typically 25 to 35% too narrow, by our tests."], "structure": {"cell": {"a": 5.287, "c": 10.303}, "sites": [["Zn", "4a", 0, 0, 0], ["Cl", "8d", 0.2503, 0.25, 0.125]], "relaxed_in": "r²SCAN+rVV10", "starting_structure": "a calculated one from the Materials Project"}, "values": {"largest_longitudinal_e_C_per_m2": 0.18, "largest_longitudinal_d_pC_per_N": 7.2, "largest_shear_d_pC_per_N": 21.1, "size_of_hydrostatic_d_pC_per_N": 0.0, "largest_longitudinal_g_mV_m_per_N": 149, "largest_thickness_coupling_k2_percent": 1.9, "largest_shear_thickness_coupling_k2_percent": 4.7, "largest_clamped_film_e31f_C_per_m2": 0.22, "largest_harvesting_figure_GPa": 0.87, "e_C_per_m2": {"e14": 0.13, "e36": 0.22}, "d_pC_per_N": {"d14": 8.1, "d36": 21.1}, "elastic_constants_GPa": {"C11": 21.9, "C12": 8.9, "C13": 16.6, "C33": 31.9, "C44": 16.0, "C66": 10.4}}, "ground_state": {"method": "r²SCAN+rVV10", "program": "dft", "energy_above_hull_meV_per_atom": 0, "magnetic_order": "none"}, "notes_on_the_results": {"notes": ["The longitudinal e is largest in size along (x, y, z) = (0.58, 0.58, 0.58), at +0.18 C/m². Of that, −0.31 comes from the electrons with the atoms held, and +0.49 from the atoms' shifts, to which the vibration at 267 cm⁻¹ (55% Cl and 45% Zn, by kinetic energy) gives +0.34.", "A plate's most nearly longitudinal thickness vibration has a coupling k² of up to 1.9%, with the plate's normal along (x, y, z) = (0.62, 0.62, 0.47). Along it, the static permittivity with the cell held is 5.1, and the stiffness against stretching is 34 GPa. A shear thickness vibration's k² is up to 4.7%, with the normal along (x, y, z) = (0.77, 0.00, 0.64). Its motion is along (x, y, z) = (0.00, 1.00, 0.00), with an e of 0.17 C/m² in size and a stiffness at zero field of 12.7 GPa. The static permittivity along that normal is 5.4.", "In a film that its substrate holds in the plane, the transverse coefficient e₃₁,f, which is the charge on its faces for a stretch in the plane, is up to 0.22 C/m² in size, with the film's normal along c. With that normal, e₃₁,f is −0.22 C/m² for a stretch along (x, y, z) = (0.71, −0.71, 0.00), against +0.22 for one across that. Of the −0.22, +0.31 comes from the electrons with the atoms held, and −0.53 from the atoms' shifts, which follow the vibration at 280 cm⁻¹ (76% Cl and 24% Zn, by kinetic energy). The harvesting figure e₃₁,f²/ε is up to 0.87 GPa, with the normal along c, where the film's relative permittivity is 6.2.", "In size, the largest longitudinal d is 7.2 pC/N, along (x, y, z) = (0.58, 0.58, 0.58). The largest voltage coefficient g of a plate with electrodes on its faces, which is d over the free crystal's permittivity, both along its normal, is 149 mV m/N, along (x, y, z) = (0.60, 0.60, 0.53). The largest shear coefficient of any cut is 21.1 pC/N in size, with the field along c, and the shear in the plane normal to the field. The crystal isn't polar, so an equal pressure on all sides gives no polarisation."]}, "run_times": {"this_property": ["r²SCAN+rVV10 finite-difference Γ-point phonons with their ground state (6 atoms, 75 k-points): 14 s on 16 vCPUs (AMD EPYC).", "r²SCAN DFPT permittivity and Born charges with their ground state (6 atoms, 75 k-points, further k-points of its own for the field's response): 12 s on 4 vCPUs (AMD EPYC).", "r²SCAN+rVV10 single point with Berry-phase polarisation, 5 runs (6 atoms, 5×5×5 k-mesh): 8 to 10 s each on 4 vCPUs (AMD EPYC), summing to 47 s.", "Together these used 7.7 vCPU-minutes."]}}